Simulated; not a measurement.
{"formula": "Ni4B3", "space_group": "Pnma", "property": "relaxed structure and ground state", "method": {"name": "PBE", "program": "dft", "in_general": "The crystal is relaxed with density functional theory in a plane-wave PAW code, using PBE, a GGA functional, with spin. DFT starts from a learned potential's guess (PET-MAD or PET-OMat) where that lies near the starting structure, and from the starting structure too where the guess goes far. A few collinear magnetic orders are tried wherever a moment survives, and the relaxation keeps the starting symmetry unless such an order lowers it. All this is at 0 K, for perfectly ordered crystals, without zero-point energy, spin–orbit coupling, a Hubbard U or long-range dispersion forces."}, "structure": {"cell": {"a": 11.958, "b": 3, "c": 6.578}, "sites": [["Ni", "4c", 0.05, 0.25, 0.251], ["Ni", "4c", 0.1233, 0.25, 0.6703], ["Ni", "4c", 0.2998, 0.25, 0.8821], ["Ni", "4c", 0.3514, 0.25, 0.4936], ["B", "4c", 0.0248, 0.25, 0.9384], ["B", "4c", 0.2428, 0.25, 0.1849], ["B", "4c", 0.4612, 0.25, 0.9783]], "relaxed_in": "PBE", "starting_structure": "a measured one from the Crystallography Open Database", "before_relaxation": {"space_group": "Pnma", "cell": {"a": 11.954, "b": 2.982, "c": 6.568}, "sites": [["Ni", "4c", 0.0503, 0.25, 0.249], ["Ni", "4c", 0.1244, 0.25, 0.6675], ["Ni", "4c", 0.2998, 0.25, 0.8788], ["Ni", "4c", 0.3516, 0.25, 0.4912], ["B", "4c", 0.0315, 0.25, 0.9328], ["B", "4c", 0.2435, 0.25, 0.1792], ["B", "4c", 0.4644, 0.25, 0.9815]]}}, "values": {"volume_Å3_per_atom": 8.43, "density_g_per_cm3": 7.52, "formation_energy_eV_per_atom": -0.283, "band_gap_eV": 0.0, "magnetic_order": "none"}, "measured": ["Measured at an unlisted temperature: a = 11.954 Å, b = 2.982 Å and c = 6.568 Å (Acta Chemica Scandinavica, 1967; COD 1510943). The relaxed volume is 0.8% larger. In the measured cell, the relaxed fractional coordinates put every atom within 0.09 Å of its measured place. One B atom's 2 nearest B in the measured crystal lie at a mean of 1.89 Å, and in the relaxed one the same atoms lie at a mean of 1.81 Å. Either the calculation or the measurement may be at fault, since published coordinates are often much less sure than the cell."], "notes_on_the_results": {"notes": ["Relaxed Ni₄B₃: space group Pnma, 28 atoms in the primitive cell, 8.43 Å³ per atom, 7.52 g/cm³", "Neighbours: Ni1 has 7 B at 2.07 to 2.35 Å and 6 Ni (2 at 2.49, 2 at 2.55 and 2 at 2.61 Å). Ni2 has 6 B at 2.12 to 2.21 Å and 7 Ni at 2.53 to 2.62 Å. Ni3 has 4 B (1 at 2.03, 2 at 2.05 and 1 at 2.11 Å) and 8 Ni at 2.46 to 2.63 Å. Ni4 has 6 B at 2.12 to 2.41 Å and 7 Ni at 2.46 to 2.63 Å. B1 and B3 have 2 B at 1.79 to 1.81 Å (112 to 114° apart) and 7 Ni at 2.03 to 2.21 Å. B2 has 9 Ni at 2.05 to 2.41 Å.", "Formation energy: −0.283 eV per atom, from ferromagnetic fcc Ni (space group Fm-3m) and α-rhombohedral B (space group R-3m).", "Magnetism: no moments. No lower state came from starting with parallel or opposed spins.", "Band gap (PBE): none, so it is a metal. The density of states at the Fermi level, averaged over about 0.1 eV, is 0.41 per eV per atom."]}, "run_times": {"this_calculation": ["The learned potential PET-OMat, first guess at the structure, which DFT may not use (28 atoms): 8 s on 4 vCPUs (Intel Xeon).", "PBE single point, 3 runs (28 atoms): from 16 s (144 k-points, light settings) to 22 s (42 k-points, spin-polarised) on 4 vCPUs (AMD EPYC), summing to 55 s.", "PBE single point, 10 runs: from 9 s to 44 s (both of those: 28 atoms, 144 k-points, spin-polarised, light settings) on 16 vCPUs, summing to 3.5 min.", "PBE relaxation (28 atoms, 168 k-points, 6 steps): 16 s on 16 vCPUs (AMD EPYC).", "PBE single point with band energies (28 atoms, 198 k-points, bands at 187 k-points): 61 s on 16 vCPUs (Intel Xeon).", "Together these used 81 vCPU-minutes."]}}